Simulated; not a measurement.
{"material": "AlN with Ca on 25% of the cation sites and Ta on 12.5% of the cation sites, stress-free", "series": ["AlN with 12 X on cation sites and 6 Ta on cation sites, in a cell of 48 formula units, stress-free: the element X changes", "AlN with 12 Ca on cation sites and 6 X on cation sites, in a cell of 48 formula units, stress-free: the element X changes", "AlN with 2n Ca on cation sites and n Ta on cation sites, in a cell of 48 formula units, stress-free: the number n changes"], "method": "Plane-wave PAW DFT in our DFT code, with static nuclei, in a neutral periodic cell of 48 formula units, Al30Ca12Ta6N48. Structures were searched with the learned potential PET-MAD, which also proposed the steps, and relaxed on r²SCAN+rVV10's forces at the k-point (¼, ¼, ¼). Values in r²SCAN, PBEsol and LDA are each relaxed again in that functional, on its own lattice, and HSE06's are single points on the r²SCAN+rVV10 structures. Energies, gaps and charges are taken on four k-points that include Γ, after a search for lower electronic states, which also tries spin in the main method, and in the others if the gap is narrow. A gap is between the last filled and the first empty level there, a defect's included. The smooth cutoff is centred at 570 eV, or 510 eV in HSE06. The cell's size and c/a are free, and it keeps its hexagonal shape. The cations are in one fixed quasi-random arrangement. Coordinations are Hoppe's effective ones, with their weighted bond lengths. The dopants' and vacancies' sites aren't searched again in the reversed state, so it can differ in energy. Uniform reversal is a climbing elastic band on which the columns of atoms along c are held in step. The atoms are otherwise free. A barrier is its top over the starting state. That top wasn't tested for a second unstable direction, so a lower way may lie beside it. The polarisation is half the charge that a reversal moves along c, by Berry phases. Those phases, and the images' and the reversed state's energies, are at (¼, ¼, ¼). The steepest slope is the field along c at which the band's own path would run downhill throughout. Nothing is relaxed in a field, so it only estimates the intrinsic coercive field. Real films switch by nuclei and moving walls, at lower fields. The free path holds no atoms, and its barrier depends on the cell's size. It was searched with PET-MAD, on which its way between the saddles rests. The other methods have only the saddle that is highest in the main one.", "known_errors": ["The checks against measurements give mean differences, for r²SCAN+rVV10 unless another method is named. Our marks were set beforehand. A value's is in brackets, and changes between compositions or stresses have to be within 50% of their size, with 80% going the right way.", "The polarisation, against the remanent one of AlScN, AlBN, AlYN, AlGdN, GaScN and ZnMgO films: 7% off on 15 values (mark 10%); the changes are 37% off; 6 of 6 go the right way. This met our marks.", "The steepest slope of a uniform reversal's energy against its polarisation, in stress-free cells, against alloy films' coercive fields: 4.0 times as large on 9 values (mark 50%). This missed our marks. In clamped AlScN it's 6 times. Films switch by nuclei and moving walls.", "That slope's relative changes, against those of coercive fields: the changes are 39% off; 12 of 14 go the right way. This met our marks.", "Barriers have no measured values. Other dopants weren't checked, nor the effects of vacancies.", "VASP's r²SCAN+rVV10 differs by 1% on 6 barriers (of 228 meV per formula unit on average).", "In undoped crystals, on 24 barriers (of 409 meV per formula unit on average), the differences from the RPA are 3% for r²SCAN+rVV10, 4% for r²SCAN, 8% for PBEsol, 4% for LDA and 2% for HSE06.", "The free path is searched twice, the second time harder, and the lower sound one is kept. ", "Our DFT code warns that the Berry phases' mesh is coarse, but 2×2×4 k-points changed 7 polarisations by 0.2% at most.", "Another quasi-random arrangement of the dopants changed 12 uniform barriers by 4% on average, and 19 meV per formula unit at most."], "starting_state": {"r²SCAN+rVV10": {"a_A": 3.316, "c_A": 5.171, "c_over_a": 1.56, "mean_u": 0.3917, "least_and_most_buckling_of_a_column_A": [-0.07, 0.79], "volume_per_cation_site_A3": 24.62, "by_element": {"Al": {"coordination": 3.8, "bond_A": 1.908, "bader_charge_e": 2.48}, "Ta": {"coordination": 4.0, "bond_A": 1.965, "bader_charge_e": 2.49}, "Ca": {"coordination": 3.9, "bond_A": 2.27, "bader_charge_e": 1.43}, "N": {"coordination": 3.3, "bond_A": 1.94, "bader_charge_e": -2.22}}}, "gap_eV": {"r²SCAN+rVV10": 2.05, "HSE06": 2.88}}, "uniform_reversal": {"by the layered hexagonal structure": {"motion": "Each buckled layer flattens, and buckles the other way.", "barrier_meV_per_formula_unit": {"r²SCAN+rVV10": 163.9, "r²SCAN": 175.1, "PBEsol": 121.9, "LDA": 111.9, "HSE06": 166.3}, "polarisation_uC_per_cm2": {"r²SCAN+rVV10": 115.0, "r²SCAN": 115.7, "PBEsol": 113.6, "LDA": 113.9}, "steepest_slope_as_a_field_there_and_back_MV_per_cm": {"r²SCAN+rVV10": [19.8, 17.4], "r²SCAN": [19.6, 18.6], "PBEsol": [16.4, 13.6], "LDA": [16.3, 12.4]}, "reversed_state's_energy_meV_per_formula_unit": {"r²SCAN+rVV10": 20.7, "r²SCAN": 19.9, "PBEsol": 19.2, "LDA": 20.9}, "r²SCAN+rVV10": {"anions'_mean_travel_against_the_cations_A": 1.154, "effective_charge_of_an_anion_over_that_travel_e": -3.06, "images": {"charge_switched_uC_per_cm2": [0.0, 4.7, 10.7, 20.9, 35.4, 54.7, 80.1, 113.6, 137.4, 162.4, 184.2, 201.7, 214.8, 224.0, 230.0], "energy_meV_per_formula_unit": [0.0, 9.9, 29.5, 56.5, 91.1, 124.8, 152.1, 163.2, 158.1, 140.9, 116.4, 85.6, 53.2, 29.0, 20.7], "largest_force_left_eV_per_A": 0.07}}, "top": {"r²SCAN+rVV10": {"a_A": 3.518, "c_A": 4.388, "c_over_a": 1.247, "mean_u": 0.5024, "least_and_most_buckling_of_a_column_A": [-0.21, 0.04], "volume_per_cation_site_A3": 23.51, "by_element": {"Al": {"coordination": 4.2, "bond_A": 1.973, "bader_charge_e": 2.49}, "Ta": {"coordination": 4.5, "bond_A": 2.013, "bader_charge_e": 2.52}, "Ca": {"coordination": 4.8, "bond_A": 2.261, "bader_charge_e": 1.4}, "N": {"coordination": 4.0, "bond_A": 2.015, "bader_charge_e": -2.22}}}, "gap_eV": {"r²SCAN+rVV10": 1.37, "HSE06": 2.05}}}}, "lowest_free_path_found": {"search": "PET-MAD relaxed 10 paths, towards 1 reversed state. The one that was kept, by its r²SCAN+rVV10 top, began as the route by the layered hexagonal structure, taken by single columns. It has 15 high summits in PET-MAD, of which r²SCAN+rVV10 refined 2.", "barrier_meV_per_formula_unit": {"r²SCAN+rVV10": 52.3, "r²SCAN": 49.3, "PBEsol": 50.3, "LDA": 53.7, "HSE06": 51.1}, "PET-MAD": {"deepest_well_on_the_way_under_both_polar_states_meV_per_formula_unit": 6}, "r²SCAN+rVV10": {"barrier_eV_per_cell": 2.51, "barrier_over_the_lowest_uniform_one": 0.32, "columns_at_the_top": {"under a fifth of the way": 7, "on their way": 2, "over four fifths of the way": 15}}, "top": {"r²SCAN+rVV10": {"a_A": 3.321, "c_A": 5.24, "c_over_a": 1.578, "mean_u": 0.5399, "least_and_most_buckling_of_a_column_A": [-0.79, 0.77], "volume_per_cation_site_A3": 25.03, "by_element": {"Al": {"coordination": 3.8, "bond_A": 1.908, "bader_charge_e": 2.48}, "Ta": {"coordination": 3.9, "bond_A": 1.949, "bader_charge_e": 2.47}, "Ca": {"coordination": 3.9, "bond_A": 2.267, "bader_charge_e": 1.43}, "N": {"coordination": 3.3, "bond_A": 1.936, "bader_charge_e": -2.22}}}, "gap_eV": {"r²SCAN+rVV10": 1.53, "HSE06": 2.34}}}, "changes": {"from": "AlN, stress-free", "the barrier to uniform reversal by the layered hexagonal structure, in meV per formula unit": {"r²SCAN+rVV10": -62.3, "r²SCAN": -59.7, "PBEsol": -72.6, "LDA": -82.2, "HSE06": -57.3, "methods_agree_on_the_sign": "yes"}, "the barrier on the lowest free path found, in meV per formula unit": {"r²SCAN+rVV10": -42.7, "r²SCAN": -42.1, "PBEsol": -42.2, "LDA": -42.3, "HSE06": -40.9, "methods_agree_on_the_sign": "yes"}, "the polarisation that reverses by the layered hexagonal structure, in μC/cm²": {"r²SCAN+rVV10": -20.0, "r²SCAN": -19.0, "PBEsol": -20.2, "LDA": -22.1, "methods_agree_on_the_sign": "yes"}}, "r²SCAN+rVV10_structure_at_the_top_by_the_layered_hexagonal_structure": {"cell_A": [[10.554, 0.0, 0.0], [0.0, 12.186, 0.0], [0.0, 0.0, 8.775]], "fractional_positions": {"Al": "0.0005 0.0160 0.9533; 0.1660 0.2523 0.9605; 0.9928 0.0022 0.4875; 0.1600 0.2511 0.4858; 0.9978 0.1692 0.7175; 0.1492 0.4166 0.7192; 0.9923 0.6718 0.2079; 0.1663 0.9299 0.2000; 0.9911 0.4944 0.4786; 0.9720 0.6570 0.7427; 0.1648 0.9345 0.7432; 0.3385 0.1684 0.2160; 0.5106 0.4198 0.2249; 0.5138 0.2480 0.4640; 0.3376 0.4961 0.9757; 0.5086 0.7337 0.9336; 0.5078 0.9192 0.2252; 0.5213 0.9412 0.7133; 0.8353 0.2494 0.9588; 0.6723 0.1599 0.2215; 0.6783 0.0055 0.4762; 0.8318 0.2472 0.4876; 0.6799 0.1632 0.7257; 0.8353 0.4135 0.7206; 0.6663 0.4979 0.9583; 0.8387 0.9217 0.2244; 0.6812 0.4918 0.4862; 0.8364 0.7585 0.4766; 0.6822 0.6560 0.7161; 0.8384 0.9237 0.7244", "Ta": "0.0029 0.1577 0.2285; 0.1497 0.7617 0.4813; 0.3345 0.1733 0.7242; 0.3362 0.6714 0.2212; 0.3284 0.6608 0.7247; 0.6716 0.6622 0.2289", "Ca": "0.1646 0.4146 0.2266; 0.9968 0.4917 0.9811; 0.1591 0.7624 0.9697; 0.3500 0.9972 0.9708; 0.5126 0.2577 0.9795; 0.3325 0.0045 0.4689; 0.5044 0.4181 0.7200; 0.3312 0.4801 0.4720; 0.5123 0.7527 0.4846; 0.6725 0.9983 0.9749; 0.8302 0.4086 0.2224; 0.8205 0.7645 0.9668", "N": "0.0029 0.9991 0.2312; 0.1708 0.2260 0.2244; 0.0010 0.1632 0.4767; 0.1373 0.4016 0.4934; 0.0018 0.0082 0.7185; 0.1550 0.2486 0.7220; 0.0024 0.1758 0.9705; 0.1884 0.4058 0.9564; 0.9950 0.5264 0.2524; 0.1645 0.7578 0.2297; 0.9950 0.6797 0.4904; 0.1396 0.9189 0.4684; 0.9916 0.5031 0.7051; 0.1850 0.7740 0.7115; 0.9909 0.6673 0.9564; 0.1509 0.9433 0.9735; 0.3451 0.9985 0.2202; 0.5024 0.2418 0.2382; 0.3292 0.1977 0.4823; 0.5314 0.4068 0.4532; 0.3275 0.0138 0.7199; 0.5115 0.2243 0.7072; 0.3200 0.1805 0.9599; 0.5021 0.4398 0.9909; 0.3520 0.5155 0.2170; 0.5016 0.7531 0.2363; 0.3138 0.6732 0.4714; 0.5247 0.9290 0.5052; 0.3035 0.5070 0.7301; 0.5064 0.6939 0.7306; 0.3449 0.6615 0.9760; 0.5111 0.8820 0.9345; 0.6668 0.9941 0.2416; 0.8384 0.2242 0.2304; 0.6767 0.1664 0.4685; 0.8331 0.4062 0.4911; 0.6869 0.0085 0.7098; 0.8397 0.2443 0.7152; 0.6920 0.1730 0.9799; 0.8094 0.4017 0.9539; 0.6575 0.5093 0.2256; 0.8377 0.7566 0.2396; 0.6935 0.6541 0.4636; 0.8396 0.9217 0.4703; 0.6915 0.5066 0.7188; 0.8241 0.7570 0.7052; 0.6534 0.6531 0.9823; 0.8617 0.9359 0.9794"}}, "run_times": ["one route's r²SCAN+rVV10 relaxations and elastic bands in our DFT code, with starts and steps from PET-MAD (96 atoms): 1,442 s on 8 vCPUs (Intel Xeon).", "a search for paths with PET-MAD, and its r²SCAN+rVV10 saddles in our DFT code, 2 runs (96 atoms): 2,277 to 5,221 s each on 16 vCPUs (AMD EPYC, Intel Xeon).", "r²SCAN+rVV10 single points in our DFT code, with a search for lower electronic states and Bader charges (96 atoms): 771 s on 8 vCPUs (AMD EPYC).", "the phases, bands and saddle relaxed again in r²SCAN, in our DFT code, with steps from PET-MAD (96 atoms): 1,233 s on 8 vCPUs (Intel Xeon).", "r²SCAN single points in our DFT code, with a search for lower electronic states (96 atoms): 450 s on 8 vCPUs (Intel Xeon).", "the phases, bands and saddle relaxed again in PBEsol, in our DFT code, with steps from PET-MAD (96 atoms): 1,066 s on 8 vCPUs (Intel Xeon).", "PBEsol single points in our DFT code, with a search for lower electronic states (96 atoms): 124 s on 8 vCPUs (Intel Xeon).", "the phases, bands and saddle relaxed again in LDA, in our DFT code, with steps from PET-MAD (96 atoms): 773 s on 8 vCPUs (AMD EPYC).", "LDA single points in our DFT code, with a search for lower electronic states (96 atoms): 112 s on 8 vCPUs (AMD EPYC).", "HSE06 single points in our DFT code, with a search for lower electronic states (96 atoms): 2,893 s on 16 vCPUs (Intel Xeon).", "r²SCAN+rVV10 single points in our DFT code, with a search for lower electronic states and Berry phases (96 atoms): 808 s on 8 vCPUs (Intel Xeon).", "r²SCAN single points in our DFT code, with a search for lower electronic states and Berry phases (96 atoms): 1,701 s on 8 vCPUs (Intel Xeon).", "PBEsol single points in our DFT code, with a search for lower electronic states and Berry phases (96 atoms): 386 s on 8 vCPUs (Intel Xeon).", "LDA single points in our DFT code, with a search for lower electronic states and Berry phases (96 atoms): 159 s on 8 vCPUs (Intel Xeon)."]}